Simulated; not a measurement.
{"formula": "KCu(HSeO3)2Br", "space_group": "P2/c", "property": "orbital make-up of the electronic states", "method": {"name": "r²SCAN+U (U = 3 eV on Cu), with Löwdin's projections of the states", "program": "our DFT code", "known_error": "In our tests on eleven compounds of Cr to Ni, VASP's U, which acts on other orbitals than our DFT code's, gave the d states 1 to 9 points more of the valence edge, in one made the lowest empty state another band's, and moved the d states' centre up by up to 0.4 eV and the anion's p down by up to 0.6 in the five where those were compared, while another choice of orbitals often changes a share by 10 to 60% of itself."}, "notes": ["Our DFT code projects the states on free atoms' orbitals, made orthogonal by Löwdin's method, and our own script averages over energy, so counts and shares are approximate.", "A shell's centre is the mean energy of the middle 80% of its filled states, over all its element's atoms, and its marks are the means around their 10% and 90% points. Its count includes its share of the bonds, so a formally empty shell has one too.", "What a shell has below the lowest energy that is counted, as in the 2s bands of N, O and F, is left out, so its count can be short.", "Energies are from the valence-band top, and states are counted down to −12 eV, or −17 for K 3p. A shell may have gaps between its marks, so its centre is a mean and needn't be a level. Weight in a distant band can pull a mark far out, and the centre too.", "The U lowers the filled states of the shell that it acts on and raises the empty ones, so these figures depend on its size.", "The shares of the highest filled and the lowest empty state are means over any states that are degenerate with them. Those within 0.3 eV can differ, since a flatter band nearby can outweigh that state.", "The rest of the states lies in shells that aren't named, such as most elements' outer s, or in no orbital, as between the atoms. Most metals' empty p shells aren't projected on, so their neighbours' counts and shares take in part of that weight.", "These states are calculated without spin–orbit coupling, which would split Br 4p and Se 4p.", "The remaining notes are on the crystal's structure and ground state.", "In our tests on ten oxides and oxychlorides of divalent Cu, the gap in r²SCAN with a U missed measured ones by 0.4 eV on average, and was from 1.0 too narrow to 0.4 too wide.", "r²SCAN+U can choose the wrong magnetic order, or give one to a crystal that really has none."], "caution": "The crystal's structure or ground state is in some doubt; see the notes after the results.", "values": {"filled_shells": {"K 3p": {"electrons_per_atom": 6.0, "centre_eV": -11.58, "lower_mark_eV": -11.8, "upper_mark_eV": -11.4}, "Cu 3d": {"electrons_per_atom": 9.2, "centre_eV": -3.62, "lower_mark_eV": -5.6, "upper_mark_eV": -1.8}, "H 1s": {"electrons_per_atom": 0.3, "centre_eV": -6.71, "lower_mark_eV": -9.3, "upper_mark_eV": -3.0}, "Se 4p": {"electrons_per_atom": 2.1, "centre_eV": -5.25, "lower_mark_eV": -7.6, "upper_mark_eV": -1.8}, "Br 4p": {"electrons_per_atom": 5.7, "centre_eV": -0.67, "lower_mark_eV": -2.4, "upper_mark_eV": -0.2}, "O 2p": {"electrons_per_atom": 4.8, "centre_eV": -3.46, "lower_mark_eV": -7.0, "upper_mark_eV": -1.2}}, "shares_within_0.3_eV_of_the_valence_band_top_percent": {"Br 4p": 67, "O 2p": 17, "Cu 3d": 8, "Se 4p": 3, "the rest": 5}, "shares_within_0.3_eV_of_the_conduction_band_bottom_percent": {"Cu 3d": 67, "O 2p": 26, "Se 4p": 1, "the rest": 5}, "shares_of_the_highest_filled_state_percent": {"Br 4p": 60, "Cu 3d": 21, "O 2p": 15, "Se 4p": 1, "the rest": 2}, "shares_of_the_lowest_empty_state_percent": {"Cu 3d": 67, "O 2p": 25, "Se 4p": 2, "Br 4p": 1, "the rest": 5}}, "structure": {"cell": {"a": 6.3, "b": 6.025, "c": 10.516, "beta": 101.09}, "sites": [["K", "2e", 0, 0.1653, 0.25], ["Cu", "2f", 0.5, 0.4976, 0.25], ["H", "4g", 0.0706, 0.3372, 0.594], ["Se", "4g", 0.2969, 0.3093, 0.9802], ["Br", "2f", 0.5, 0.955, 0.25], ["O", "4g", 0.0353, 0.2113, 0.9157], ["O", "4g", 0.2386, 0.4479, 0.1116], ["O", "4g", 0.3151, 0.4715, 0.3805]], "relaxed_in": "r²SCAN+U (U = 3 eV on Cu)", "starting_structure": "a calculated one from the Open Quantum Materials Database"}, "ground_state": {"method": "r²SCAN+U", "program": "our DFT code", "energy_above_hull_meV_per_atom": 0, "magnetic_order": "antiferromagnetic"}, "notes_on_the_results": {"notes": ["The highest energy at which K 3p holds most of the states is −11.42 eV, with no empty range between that and the next filled states.", "The remaining notes are on the crystal's structure and ground state.", "The electrons with a U may settle in several states, and this is the lowest that a search found in this cell."]}, "run_times": {"this_property": ["Our DFT code, r²SCAN+U single point with density of states (26 atoms, 48 k-points, 486-point k-mesh for the density of states, spin-polarised): 3.8 min on 16 vCPUs (Intel Xeon)."]}}